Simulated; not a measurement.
{"subject": "Diffusion of Cl along the Σ7 (21-30)[0001] symmetric tilt boundary of Ru (hcp)", "series": ["Solutes and the host's own atoms diffusing along the Σ7 (21-30)[0001] symmetric tilt boundary of Ru (hcp), in which the moving element changes", "Diffusion of Cl along grain boundaries of Ru (hcp), in which the boundary changes", "Diffusion of Cl along the Σ7 (21-30)[0001] symmetric tilt boundary of metals, in which the host changes"], "method": "Plane-wave PAW r²SCAN, at a cutoff of 450 eV, with no spin–orbit coupling, zero-point energy, tunnelling or entropy. The periodic cell has 108 sites and one defect, 8.3 Å from its images. Its size is fixed, as are the atoms at its second boundary, 12.2 Å away. The perfect crystal's cell has 96 sites, and meshes that are about as dense. A learned potential proposed the defect's forms and the hops between them, some of several atoms at once, within about 4.5 Å of the boundary. An optimiser of ours then relaxed on r²SCAN's forces the forms that might be lowest, and the forms and saddles of the lowest routes, aiming at 0.03 eV/Å, on 6 k-points and with a Gaussian smearing of 0.25 eV. Those runs had no spin. It passed by those of the host's hops that the potential, corrected by the case's DFT results, put about 0.3 eV or more under their route's top. For some lesser hop it found only a path that stays under the route's top, and no saddle. Hops in which atoms pass from site to site in a ring round the cell were left out. Each relaxed hop was traced from end to end, in steps that move no atom by more than about 1 Å, so a short one may have no points but its ends and its top. No frequencies were calculated. Each energy is a single point on 39 k-points, with a search for lower electronic states, extrapolated from a smearing of 0.15 eV. There the program solves a few k-points and interpolates to the rest, and the search's trials take a coarser mesh. The other methods are such single points on r²SCAN's deciding structures, on 39 k-points, scaled to their own volume of Ru: PBEsol (390 eV, lengths × 0.9954) and RPBE (390 eV, lengths × 1.0116). Lengths, charges and moments are r²SCAN's. A route is a chain of hops that carries Cl on without end, at least partly along the named direction, and its migration barrier is its highest point over that defect's lowest form. A guest and its vacancy or extra atom travel together, within about half the cell's width, so routes on which they part are left out. Each activation energy counts from the lowest state in its own cell, so where the boundary binds the mover it can have a higher one than the crystal and still carry more. An activation energy adds the cost of forming that defect from the lowest state of Cl in the same cell, with the host's atoms taken from or given to the perfect crystal.", "known_errors": "In random cases without a gap, a second search, twice as hard and on another potential, changed the easiest direction's value by 0.03 eV on average (2% of the mean value), and by over 0.1 eV in 4 of 32, and the other direction's by 0.02 eV on average (1% of the mean value), and by over 0.1 eV in 3 of 32. In tests, mostly of metals' grain boundaries, a new search in a cell of about twice the area changed the easiest direction's value by 0.15 eV on average (8% of the mean value), and by over 0.1 eV in 7 of 12, and the other direction's by 0.13 eV on average (6% of the mean value), and by over 0.1 eV in 3 of 11. One ordered boundary or interface at 0 K isn't a real one, which is more disordered and has many routes.", "lab_check": "This sort missed its lab check, of activation energies in metals. Differences between guests in one metal were off by 0.41 eV, or 148% of their measured size. Differences between metals' self-diffusion were off by 0.50 eV, or 54% of their measured size. Most guests' measurements are of the triple product, which includes segregation, and were compared with the route's top over the guest in the perfect crystal. The median of three of our higher-energy boundaries stood for a polycrystal. Each was taken in its easiest direction, though a real polycrystal needs the harder ones too.", "clean_boundary": {"method": "r²SCAN", "crystal": "hcp", "sigma": 7, "disorientation_deg": 21.79, "energy_J_m2": 1.841, "excess_volume_A": 0.29, "work_of_separation_J_m2": 5.22, "roomiest_hole_radius_A": 2.02, "roomiest_hole_radius_in_the_bulk_A": 1.89, "repeat_in_coincidence_cells": 1, "found_by": "A search of 1,330 trials on interatomic potentials, ranked by the learned PET-MAD, varied the grains' slide, the boundary's number of atoms and its repeat, at the crystal's composition. r²SCAN relaxed the lowest candidates, and this is the lowest of those that ended soundly, or the simplest that ties with it."}, "doubts": ["Some of these results are doubtful; see the notes after them."], "in_the_perfect_crystal": [{"defect": "Cl on a site", "searched": {"PET-MAD": {"starts": 5, "forms": 1}, "r²SCAN": {"forms": 1}}, "forms": [{"form": "A", "Cl": {"neighbours_A": {"Ru": [2.31, 2.31, 2.31]}, "next_atom_beyond_those_A": 2.82, "Voronoi_volume_A3": 14.2, "from_the_nearest_Ru_site_A": 0.53, "Bader_charge_e": -0.48}, "over_the_lowest_form_eV": {"r²SCAN": 0.0}}], "lowest_form_over_the_lowest_state_of_Cl_here_eV": {"r²SCAN": 0.0, "PBEsol": 0.0, "RPBE": 0.0}}, {"defect": "Cl in place of Ru, with one Ru vacancy", "searched": {"PET-MAD": {"starts": 40, "forms": 15, "paths": 61}, "r²SCAN": {"forms": 2, "paths": 2, "further_tops_looked_at": 4}}, "forms": [{"form": "A", "Cl": {"neighbours_A": {"Ru": [2.37, 2.37, 2.37, 2.37]}, "next_atom_beyond_those_A": 3.05, "Voronoi_volume_A3": 17.1, "from_the_nearest_Ru_site_A": 1.31, "Bader_charge_e": -0.52}, "emptiest_Ru_site_before_it_was_emptied": {"neighbours_A": {"Ru": [2.64, 2.64, 2.64, 2.64, 2.64, 2.64, 2.7, 2.7, 2.7, 2.7, 2.7, 2.7]}, "next_atom_beyond_those_A": 3.78, "Voronoi_volume_A3": 13.5}, "nearest_atom_to_that_site_now_A": 1.33, "Cl_to_that_A": 1.33, "over_the_lowest_form_eV": {"r²SCAN": 0.0}}, {"form": "B", "Cl": {"neighbours_A": {"Ru": [2.34, 2.34, 2.34, 2.51, 2.96, 2.96, 2.97, 2.97]}, "next_atom_beyond_those_A": 3.54, "Voronoi_volume_A3": 16.9, "from_the_nearest_Ru_site_A": 1.35, "Bader_charge_e": -0.53}, "emptiest_Ru_site_before_it_was_emptied": {"neighbours_A": {"Ru": [2.64, 2.64, 2.64, 2.64, 2.64, 2.64, 2.7, 2.7, 2.7, 2.7, 2.7, 2.7]}, "next_atom_beyond_those_A": 3.78, "Voronoi_volume_A3": 13.5}, "nearest_atom_to_that_site_now_A": 1.35, "Cl_to_that_A": 1.35, "over_the_lowest_form_eV": {"r²SCAN": 0.09}}], "lowest_form_over_the_lowest_state_of_Cl_here_eV": {"r²SCAN": 1.2, "PBEsol": 1.57, "RPBE": 1.21}, "main_hops": [{"hop": 1, "between_forms": ["B", "B"], "atoms_that_move_A": [["Ru", 2.81], ["Cl", 1.24]], "Cl_at_the_top": {"neighbours_A": {"Ru": [2.3, 2.39, 2.39, 2.4, 2.4, 2.79, 2.81, 2.9, 2.9, 2.9, 2.9]}, "next_atom_beyond_those_A": 3.6, "Voronoi_volume_A3": 12.8, "Bader_charge_e": -0.57}, "top_over_its_two_ends_eV": {"r²SCAN": [2.84, 2.84]}, "top_over_the_lowest_form_eV": {"r²SCAN": 2.93}}, {"hop": 2, "between_forms": ["A", "B"], "atoms_that_move_A": [["Ru", 2.73], ["Cl", 1.34]], "Cl_at_the_top": {"neighbours_A": {"Ru": [2.33, 2.4, 2.42, 2.44, 2.46]}, "next_atom_beyond_those_A": 2.76, "Voronoi_volume_A3": 13.5, "Bader_charge_e": -0.55}, "top_over_its_two_ends_eV": {"r²SCAN": [2.97, 2.88]}, "top_over_the_lowest_form_eV": {"r²SCAN": 2.97}}], "lowest_route_in_any_direction": {"hops_in_a_repeat": 3, "repeat_A": 2.7, "highest_hop": 2, "migration_barrier_eV": {"r²SCAN": 2.97, "PBEsol": 2.86, "RPBE": 2.73}}}, {"defect": "Cl as an interstitial, or on a site beside an interstitial Ru atom", "searched": {"PET-MAD": {"starts": 57, "forms": 6, "paths": 45}, "r²SCAN": {"forms": 2, "paths": 1}}, "forms": [{"form": "A", "Cl": {"neighbours_A": {"Ru": [2.11, 2.11, 2.11, 2.18, 2.18, 2.18]}, "next_atom_beyond_those_A": 3.3, "Voronoi_volume_A3": 9.9, "from_the_nearest_Ru_site_A": 1.81, "Bader_charge_e": -0.65}, "over_the_lowest_form_eV": {"r²SCAN": 0.0}}, {"form": "B", "Cl": {"neighbours_A": {"Ru": [2.04, 2.06, 2.06, 2.06]}, "next_atom_beyond_those_A": 2.77, "Voronoi_volume_A3": 11.5, "from_the_nearest_Ru_site_A": 1.51, "Bader_charge_e": -0.51}, "over_the_lowest_form_eV": {"r²SCAN": 0.1}}], "lowest_form_over_the_lowest_state_of_Cl_here_eV": {"r²SCAN": 3.12, "PBEsol": 3.12, "RPBE": 3.0}, "main_hops": [{"hop": 1, "between_forms": ["A", "B"], "atoms_that_move_A": [["Cl", 1.67]], "Cl_at_the_top": {"neighbours_A": {"Ru": [2.03, 2.03, 2.03]}, "next_atom_beyond_those_A": 2.45, "Voronoi_volume_A3": 10.7, "Bader_charge_e": -0.61}, "top_over_its_two_ends_eV": {"r²SCAN": [0.89, 0.79]}, "top_over_the_lowest_form_eV": {"r²SCAN": 0.89}}], "lowest_route_in_any_direction": {"hops_in_a_repeat": 2, "repeat_A": 2.7, "highest_hop": 1, "migration_barrier_eV": {"r²SCAN": 0.89, "PBEsol": 0.96, "RPBE": 0.82}}}], "at_the_boundary": [{"defect": "Cl on a site", "searched": {"PET-MAD": {"starts": 35, "forms": 20}, "r²SCAN": {"forms": 4}}, "forms": [{"form": "A", "Cl": {"height_A": 0.43, "neighbours_A": {"Ru": [2.24, 2.31, 2.35, 2.36, 2.47]}, "next_atom_beyond_those_A": 2.81, "Voronoi_volume_A3": 14.6, "from_the_nearest_Ru_site_A": 1.0, "Bader_charge_e": -0.55}, "over_the_lowest_form_eV": {"r²SCAN": 0.0}}, {"form": "B", "Cl": {"height_A": 1.61, "neighbours_A": {"Ru": [2.24, 2.32, 2.34, 2.35, 2.5]}, "next_atom_beyond_those_A": 2.82, "Voronoi_volume_A3": 14.7, "from_the_nearest_Ru_site_A": 1.03, "Bader_charge_e": -0.54}, "host_atoms_well_off_their_sites": 1, "over_the_lowest_form_eV": {"r²SCAN": 0.02}}], "lowest_form_over_the_lowest_state_of_Cl_here_eV": {"r²SCAN": 0.0, "PBEsol": 0.0, "RPBE": 0.0}}, {"defect": "Cl in place of Ru, with one Ru vacancy", "searched": {"PET-MAD": {"starts": 292, "forms": 254, "paths": 967}, "r²SCAN": {"forms": 29, "paths": 19, "further_tops_looked_at": 23}}, "forms": [{"form": "A", "Cl": {"height_A": 0.35, "neighbours_A": {"Ru": [2.28, 2.28, 2.3, 2.33]}, "next_atom_beyond_those_A": 2.86, "Voronoi_volume_A3": 16.0, "from_the_nearest_Ru_site_A": 1.05, "Bader_charge_e": -0.54}, "emptiest_Ru_site_before_it_was_emptied": {"height_A": 0.56, "neighbours_A": {"Ru": [2.56, 2.59, 2.61, 2.62, 2.65, 2.65, 2.65, 2.66, 2.66, 2.66, 2.66]}, "next_atom_beyond_those_A": 3.6, "Voronoi_volume_A3": 13.4}, "nearest_atom_to_that_site_now_A": 2.06, "Cl_to_that_A": 2.06, "over_the_lowest_form_eV": {"r²SCAN": 0.0}}, {"form": "B", "Cl": {"height_A": 0.55, "neighbours_A": {"Ru": [2.46, 2.54, 2.63]}, "next_atom_beyond_those_A": 2.91, "Voronoi_volume_A3": 19.2, "from_the_nearest_Ru_site_A": 1.25, "Bader_charge_e": -0.51}, "emptiest_Ru_site_before_it_was_emptied": {"height_A": 0.61, "neighbours_A": {"Ru": [2.38, 2.41, 2.55, 2.62, 2.62, 2.65, 2.65, 2.69, 2.91, 3.07, 3.07]}, "next_atom_beyond_those_A": 3.51, "Voronoi_volume_A3": 14.0}, "nearest_atom_to_that_site_now_A": 1.28, "Cl_to_that_A": 1.28, "over_the_lowest_form_eV": {"r²SCAN": 0.1}}, {"form": "C", "Cl": {"height_A": 0.73, "neighbours_A": {"Ru": [2.33, 2.33, 2.34, 2.39]}, "next_atom_beyond_those_A": 3.08, "Voronoi_volume_A3": 16.1, "from_the_nearest_Ru_site_A": 1.02, "Bader_charge_e": -0.5}, "emptiest_Ru_site_before_it_was_emptied": {"height_A": 1.97, "neighbours_A": {"Ru": [2.56, 2.6, 2.62, 2.62, 2.63, 2.63, 2.63, 2.65, 2.65, 2.65, 2.9]}, "next_atom_beyond_those_A": 3.69, "Voronoi_volume_A3": 13.7}, "nearest_atom_to_that_site_now_A": 1.73, "Cl_to_that_A": 4.17, "host_atoms_well_off_their_sites": 2, "over_the_lowest_form_eV": {"r²SCAN": 1.26}}, {"form": "D", "Cl": {"height_A": 0.12, "neighbours_A": {"Ru": [2.32, 2.39, 2.39, 2.41]}, "next_atom_beyond_those_A": 2.86, "Voronoi_volume_A3": 15.6, "from_the_nearest_Ru_site_A": 1.03, "Bader_charge_e": -0.53}, "emptiest_Ru_site_before_it_was_emptied": {"height_A": 0.61, "neighbours_A": {"Ru": [2.38, 2.41, 2.55, 2.62, 2.62, 2.65, 2.65, 2.69, 2.91, 3.07, 3.07]}, "next_atom_beyond_those_A": 3.51, "Voronoi_volume_A3": 14.0}, "nearest_atom_to_that_site_now_A": 1.89, "Cl_to_that_A": 1.89, "over_the_lowest_form_eV": {"r²SCAN": 1.41}}, {"form": "E", "Cl": {"height_A": 0.36, "neighbours_A": {"Ru": [2.27, 2.34, 2.41, 2.46, 2.47]}, "next_atom_beyond_those_A": 2.8, "Voronoi_volume_A3": 13.9, "from_the_nearest_Ru_site_A": 0.73, "Bader_charge_e": -0.56}, "emptiest_Ru_site_before_it_was_emptied": {"height_A": 2.08, "neighbours_A": {"Ru": [2.64, 2.64, 2.65, 2.65, 2.67, 2.69, 2.71, 2.71, 2.71, 2.74, 2.77, 2.79]}, "next_atom_beyond_those_A": 3.6, "Voronoi_volume_A3": 13.9}, "nearest_atom_to_that_site_now_A": 1.6, "Cl_to_that_A": 2.68, "host_atoms_well_off_their_sites": 1, "over_the_lowest_form_eV": {"r²SCAN": 2.73}}], "main_hops": [{"hop": 1, "between_forms": ["one that isn't listed", "C"], "atoms_that_move_A": [["Ru", 1.77]], "Ru_at_the_top": {"height_A": 1.38, "neighbours_A": {"Ru": [2.36, 2.4, 2.52, 2.53, 2.58, 2.81]}, "next_atom_beyond_those_A": 3.13, "Voronoi_volume_A3": 15.8, "Bader_charge_e": 0.05}, "top_over_the_lowest_form_eV": {"r²SCAN": 1.73}}, {"hop": 2, "between_forms": ["C", "B"], "atoms_that_move_A": [["Ru", 1.98], ["Cl", 1.34], ["Ru", 0.99]], "Cl_at_the_top": {"height_A": 0.73, "neighbours_A": {"Ru": [2.32, 2.33, 2.35]}, "next_atom_beyond_those_A": 3.07, "Voronoi_volume_A3": 17.6, "Bader_charge_e": -0.47}, "top_over_its_two_ends_eV": {"r²SCAN": [0.47, 1.63]}, "top_over_the_lowest_form_eV": {"r²SCAN": 1.74}}, {"hop": 3, "between_forms": ["one that isn't listed", "one that isn't listed"], "atoms_that_move_A": [["Ru", 2.8], ["Cl", 1.22]], "Cl_at_the_top": {"height_A": 0.57, "neighbours_A": {"Ru": [2.3, 2.31, 2.31, 2.45]}, "next_atom_beyond_those_A": 2.85, "Voronoi_volume_A3": 15.5, "Bader_charge_e": -0.54}, "top_over_the_lowest_form_eV": {"r²SCAN": 2.82}}, {"hop": 4, "between_forms": ["D", "E"], "atoms_that_move_A": [["Ru", 1.72], ["Cl", 1.62], ["Ru", 0.93]], "Cl_at_the_top": {"height_A": 0.48, "neighbours_A": {"Ru": [2.29, 2.36, 2.37, 2.38, 2.44]}, "next_atom_beyond_those_A": 2.9, "Voronoi_volume_A3": 13.8, "Bader_charge_e": -0.55}, "top_over_its_two_ends_eV": {"r²SCAN": [1.48, 0.16]}, "top_over_the_lowest_form_eV": {"r²SCAN": 2.89}}], "lowest_route_along_[0001]": {"hops_in_a_repeat": 11, "repeat_A": {"[0001]": 4.26, "[4-510]": 0.0}, "highest_hop": 2, "migration_barrier_eV": {"r²SCAN": 1.74, "PBEsol": 1.88, "RPBE": 1.59}}, "lowest_route_along_[4-510]": {"hops_in_a_repeat": 13, "repeat_A": {"[0001]": 0.0, "[4-510]": 7.15}, "highest_hop": 4, "migration_barrier_eV": {"r²SCAN": 2.89, "PBEsol": 2.83, "RPBE": 2.66}}}, {"defect": "Cl as an interstitial, or on a site beside an interstitial Ru atom", "searched": {"PET-MAD": {"starts": 211, "forms": 93, "paths": 941}, "r²SCAN": {"forms": 19, "paths": 26, "further_tops_looked_at": 51}}, "forms": [{"form": "A", "Cl": {"height_A": 0.61, "neighbours_A": {"Ru": [2.18, 2.23, 2.24, 2.34, 2.36]}, "next_atom_beyond_those_A": 2.96, "Voronoi_volume_A3": 13.2, "from_the_nearest_Ru_site_A": 1.4, "Bader_charge_e": -0.56}, "host_atoms_well_off_their_sites": 1, "over_the_lowest_form_eV": {"r²SCAN": 0.0}}, {"form": "B", "Cl": {"height_A": 0.63, "neighbours_A": {"Ru": [2.18, 2.18, 2.25, 2.3]}, "next_atom_beyond_those_A": 2.57, "Voronoi_volume_A3": 12.6, "from_the_nearest_Ru_site_A": 1.75, "Bader_charge_e": -0.57}, "over_the_lowest_form_eV": {"r²SCAN": 0.09}}, {"form": "C", "Cl": {"height_A": 0.83, "neighbours_A": {"Ru": [2.17, 2.18, 2.3, 2.3, 2.39, 2.6]}, "next_atom_beyond_those_A": 3.03, "Voronoi_volume_A3": 13.1, "from_the_nearest_Ru_site_A": 1.55, "Bader_charge_e": -0.6}, "host_atoms_well_off_their_sites": 1, "over_the_lowest_form_eV": {"r²SCAN": 0.57}}, {"form": "D", "Cl": {"height_A": 1.61, "neighbours_A": {"Ru": [2.32, 2.35, 2.35, 2.47]}, "next_atom_beyond_those_A": 2.74, "Voronoi_volume_A3": 14.8, "from_the_nearest_Ru_site_A": 0.71, "Bader_charge_e": -0.53}, "Ru_atom_farthest_off_a_site": {"height_A": 0.47, "neighbours_A": {"Ru": [2.14, 2.48, 2.55, 2.55, 2.55, 2.59, 2.6, 2.61, 2.68]}, "next_atom_beyond_those_A": 3.45, "Voronoi_volume_A3": 13.2, "from_the_nearest_Ru_site_A": 1.47}, "Cl_to_that_A": 4.63, "host_atoms_well_off_their_sites": 1, "over_the_lowest_form_eV": {"r²SCAN": 1.94}}], "main_hops": [{"hop": 1, "between_forms": ["one that isn't listed", "one that isn't listed"], "atoms_that_move_A": [["Cl", 2.38]], "Cl_at_the_top": {"height_A": 0.09, "neighbours_A": {"Ru": [2.11, 2.17, 2.18]}, "next_atom_beyond_those_A": 2.7, "Voronoi_volume_A3": 14.0, "Bader_charge_e": -0.55}, "top_over_the_lowest_form_eV": {"r²SCAN": 0.92}}, {"hop": 2, "between_forms": ["A", "C"], "atoms_that_move_A": [["Cl", 2.08], ["Ru", 1.29], ["Ru", 0.92]], "Cl_at_the_top": {"height_A": 0.61, "neighbours_A": {"Ru": [2.15, 2.17, 2.29, 2.34, 2.41, 2.48, 2.79]}, "next_atom_beyond_those_A": 3.39, "Voronoi_volume_A3": 12.4, "Bader_charge_e": -0.63}, "top_over_its_two_ends_eV": {"r²SCAN": [0.99, 0.42]}, "top_over_the_lowest_form_eV": {"r²SCAN": 0.99}}, {"hop": 3, "between_forms": ["B", "D"], "atoms_that_move_A": [["Ru", 2.61], ["Ru", 2.5], ["Cl", 1.83]], "Cl_at_the_top": {"height_A": 1.04, "neighbours_A": {"Ru": [2.31, 2.34, 2.39, 2.43, 2.53]}, "next_atom_beyond_those_A": 2.79, "Voronoi_volume_A3": 14.6, "Bader_charge_e": -0.55}, "top_over_its_two_ends_eV": {"r²SCAN": [2.97, 1.13]}, "top_over_the_lowest_form_eV": {"r²SCAN": 3.07}}], "lowest_route_along_[0001]": {"hops_in_a_repeat": 5, "repeat_A": {"[0001]": 4.26, "[4-510]": 0.0}, "highest_hop": 2, "migration_barrier_eV": {"r²SCAN": 0.99, "PBEsol": 0.98, "RPBE": 0.91}}, "lowest_route_along_[4-510]": {"hops_in_a_repeat": 7, "repeat_A": {"[0001]": 0.0, "[4-510]": 7.15}, "highest_hop": 3, "migration_barrier_eV": {"r²SCAN": 3.07, "PBEsol": 3.37, "RPBE": 2.87}}}], "result": {"in the perfect crystal": {"carried_in_r²SCAN_by": "Cl as an interstitial, or on a site beside an interstitial Ru atom", "activation_energy_eV": {"r²SCAN": 4.01, "PBEsol": 4.08, "RPBE": 3.82}}, "along [0001]": {"carried_in_r²SCAN_by": "Cl as an interstitial, or on a site beside an interstitial Ru atom", "activation_energy_eV": {"r²SCAN": 1.54, "PBEsol": 1.46, "RPBE": 1.42}}, "along [4-510]": {"carried_in_r²SCAN_by": "Cl in place of Ru, with one Ru vacancy", "activation_energy_eV": {"r²SCAN": 3.52, "PBEsol": 3.6, "RPBE": 3.24}}, "segregation_energy_eV_negative_if_bound": {"r²SCAN": -2.16, "PBEsol": -2.1, "RPBE": -1.91}, "easiest_top_over_the_lowest_state_in_the_perfect_crystal_eV": {"r²SCAN": -0.62, "PBEsol": -0.65, "RPBE": -0.49}, "easiest_direction_less_the_perfect_crystal_eV": {"r²SCAN": -2.47, "PBEsol": -2.62, "RPBE": -2.4}, "agreement": "The methods agree on the sign. In r²SCAN, PBEsol and RPBE the activation energy is lower along the boundary. They span 0.22 eV, or 8% of the largest.", "with_the_segregation_energy_counted": {"about": "That difference plus the segregation energy is the change in the activation energy of the flux of Cl, while it's dilute and in equilibrium with the perfect crystal. A strongly bound one soon fills its sites, and then gains less.", "easiest_direction_less_the_perfect_crystal_eV": {"r²SCAN": -4.63, "PBEsol": -4.72, "RPBE": -4.31}, "agreement": "The methods agree on the sign. In r²SCAN, PBEsol and RPBE that flux has a lower activation energy along the boundary. They span 0.41 eV, or 9% of the largest."}, "log10_rates": {"about": "The common logarithm of (kT/h) exp(−E/kT), per second, with that activation energy as E. The prefactor is assumed, and entropies and correlation are left out, so it may be off by a few powers of ten.", "at_100_C": {"easiest direction": {"r²SCAN": -7.9, "PBEsol": -6.8, "RPBE": -6.3, "spread": 1.6}, "perfect crystal": {"r²SCAN": -41.3, "PBEsol": -42.2, "RPBE": -38.7, "spread": 3.5}}, "at_400_C": {"easiest direction": {"r²SCAN": 1.6, "PBEsol": 2.2, "RPBE": 2.5, "spread": 0.9}, "perfect crystal": {"r²SCAN": -16.9, "PBEsol": -17.4, "RPBE": -15.5, "spread": 1.9}}}}, "structures": {"of": "Cl as an interstitial, or on a site beside an interstitial Ru atom, at the boundary, relaxed in r²SCAN", "cell_A": [[4.2623, 7.1544, 0.0], [-4.2623, 7.1544, 0.0], [0.0, 0.0, 24.4834]], "boundary_at_z_A": 12.24, "symbols": "Ru Ru Ru Ru Ru Ru Ru Ru Ru Ru Ru Ru Ru Ru Ru Ru Ru Ru Ru Ru Ru Ru Ru Ru Ru Ru Ru Ru Ru Ru Ru Ru Ru Ru Ru Ru Ru Ru Ru Ru Ru Ru Ru Ru Ru Ru Ru Ru Ru Ru Ru Ru Ru Ru Ru Ru Ru Ru Ru Ru Ru Ru Ru Ru Ru Ru Ru Ru Ru Ru Ru Ru Ru Ru Ru Ru Ru Ru Ru Ru Ru Ru Ru Ru Ru Ru Ru Ru Ru Ru Ru Ru Ru Ru Ru Ru Ru Ru Ru Ru Ru Ru Ru Ru Ru Ru Ru Ru Cl", "lowest_form_A": [[1.07, 2.71, 0.56], [3.2, 4.31, 0.59], [1.07, 0.13, 0.99], [3.2, 1.68, 1.77], [1.07, 2.33, 22.51], [3.2, 6.45, 23.43], [1.07, 4.99, 23.68], [3.2, 1.66, 23.88], [1.07, 9.87, 0.56], [3.2, 11.46, 0.59], [1.07, 7.28, 0.99], [3.2, 8.84, 1.77], [1.07, 9.48, 22.51], [3.2, 13.6, 23.43], [1.07, 12.14, 23.68], [3.2, 8.81, 23.88], [1.06, 4.82, 2.05], [3.2, 6.3, 2.32], [1.06, 2.24, 3.11], [3.2, 3.79, 3.28], [1.06, 6.86, 3.8], [3.19, 1.22, 4.26], [1.06, 4.31, 4.74], [3.19, 5.84, 5.0], [1.06, 1.75, 5.69], [3.19, 3.28, 5.94], [1.06, 6.36, 6.48], [3.19, 0.73, 6.86], [1.06, 3.81, 7.4], [3.19, 5.34, 7.64], [1.06, 1.25, 8.32], [3.19, 2.78, 8.62], [1.08, 5.87, 9.09], [3.19, 0.21, 9.43], [1.07, 3.3, 10.08], [3.18, 4.83, 10.25], [1.15, 0.81, 10.97], [3.2, 2.33, 11.35], [0.99, 5.44, 11.61], [3.15, 4.54, 12.83], [1.09, 2.91, 12.83], [2.35, 7.26, 12.84], [1.0, 5.41, 14.05], [3.21, 2.4, 14.34], [1.16, 0.89, 14.71], [3.2, 4.89, 15.42], [1.08, 3.35, 15.6], [3.21, 0.29, 16.17], [1.08, 5.94, 16.56], [3.2, 2.85, 17.06], [1.08, 1.3, 17.34], [3.2, 5.42, 18.02], [1.07, 3.89, 18.26], [3.2, 0.8, 18.81], [1.07, 6.43, 19.2], [3.2, 3.36, 19.72], [1.07, 1.83, 19.95], [3.2, 5.9, 20.67], [1.07, 4.38, 20.94], [3.2, 1.31, 21.37], [1.07, 6.96, 21.82], [3.2, 3.9, 22.41], [1.06, 11.97, 2.05], [3.2, 13.46, 2.32], [1.06, 9.4, 3.11], [3.2, 10.95, 3.28], [1.06, 14.01, 3.8], [3.2, 8.37, 4.26], [1.06, 11.46, 4.74], [3.19, 13.0, 5.0], [1.06, 8.9, 5.69], [3.19, 10.43, 5.94], [1.06, 13.52, 6.48], [3.19, 7.88, 6.86], [1.06, 10.96, 7.4], [3.19, 12.5, 7.64], [1.06, 8.41, 8.31], [3.19, 9.93, 8.61], [1.04, 13.03, 9.09], [3.18, 7.38, 9.48], [1.05, 10.46, 10.06], [3.2, 11.95, 10.19], [0.95, 7.94, 10.96], [3.17, 9.45, 11.27], [1.15, 12.52, 11.59], [3.22, 11.58, 12.8], [1.08, 10.04, 12.83], [3.29, 14.16, 13.27], [1.17, 12.53, 14.06], [3.18, 9.5, 14.39], [0.99, 8.02, 14.73], [3.21, 12.01, 15.45], [1.06, 10.51, 15.62], [3.2, 7.44, 16.19], [1.06, 13.09, 16.56], [3.2, 9.99, 17.06], [1.07, 8.46, 17.36], [3.2, 12.58, 18.02], [1.07, 11.04, 18.26], [3.2, 7.95, 18.8], [1.07, 13.59, 19.2], [3.2, 10.52, 19.73], [1.07, 8.98, 19.95], [3.2, 13.06, 20.67], [1.07, 11.54, 20.94], [3.2, 8.46, 21.37], [1.07, 14.11, 21.82], [3.2, 11.05, 22.41], [0.27, 0.01, 12.85]], "top_of_the_easiest_route_A": [[1.07, 2.71, 0.56], [3.2, 4.31, 0.59], [1.07, 0.13, 0.99], [3.2, 1.68, 1.77], [1.07, 2.33, 22.51], [3.2, 6.45, 23.43], [1.07, 4.99, 23.68], [3.2, 1.66, 23.88], [1.07, 9.87, 0.56], [3.2, 11.46, 0.59], [1.07, 7.28, 0.99], [3.2, 8.84, 1.77], [1.07, 9.48, 22.51], [3.2, 13.6, 23.43], [1.07, 12.14, 23.68], [3.2, 8.81, 23.88], [1.07, 4.82, 2.05], [3.21, 6.3, 2.32], [1.08, 2.25, 3.1], [3.21, 3.8, 3.27], [1.08, 6.86, 3.8], [3.22, 1.22, 4.25], [1.09, 4.32, 4.74], [3.22, 5.85, 5.0], [1.09, 1.76, 5.68], [3.23, 3.29, 5.94], [1.1, 6.36, 6.48], [3.24, 0.73, 6.83], [1.1, 3.82, 7.39], [3.23, 5.35, 7.64], [1.11, 1.25, 8.26], [3.24, 2.8, 8.6], [1.11, 5.89, 9.1], [3.28, 0.26, 9.47], [1.11, 3.32, 10.06], [3.24, 4.84, 10.23], [1.17, 0.86, 10.82], [3.28, 2.34, 11.31], [1.11, 5.39, 11.61], [3.18, 4.46, 12.82], [1.08, 2.9, 12.84], [2.84, 7.09, 13.01], [1.01, 5.48, 14.03], [3.2, 2.32, 14.35], [0.99, 0.88, 14.85], [3.13, 4.86, 15.43], [1.03, 3.36, 15.6], [3.17, 0.27, 16.2], [1.03, 5.92, 16.57], [3.16, 2.83, 17.06], [1.03, 1.3, 17.39], [3.16, 5.41, 18.03], [1.03, 3.88, 18.27], [3.18, 0.79, 18.8], [1.04, 6.42, 19.2], [3.18, 3.36, 19.73], [1.04, 1.82, 19.96], [3.18, 5.9, 20.67], [1.05, 4.38, 20.95], [3.19, 1.31, 21.38], [1.05, 6.95, 21.82], [3.19, 3.9, 22.42], [1.07, 11.98, 2.05], [3.21, 13.46, 2.32], [1.08, 9.4, 3.11], [3.21, 10.95, 3.27], [1.08, 14.02, 3.8], [3.22, 8.38, 4.26], [1.09, 11.47, 4.74], [3.22, 13.0, 5.0], [1.1, 8.91, 5.69], [3.23, 10.44, 5.94], [1.1, 13.52, 6.47], [3.23, 7.89, 6.86], [1.11, 10.97, 7.4], [3.24, 12.51, 7.65], [1.11, 8.41, 8.31], [3.24, 9.94, 8.6], [1.1, 13.05, 9.09], [3.23, 7.39, 9.46], [1.12, 10.44, 10.04], [3.26, 11.98, 10.24], [1.14, 7.96, 11.02], [3.2, 9.45, 11.34], [1.16, 12.46, 11.58], [3.23, 11.59, 12.86], [1.07, 10.06, 12.84], [3.32, 14.08, 12.13], [0.98, 12.51, 14.1], [3.12, 9.49, 14.38], [1.0, 7.95, 14.61], [3.16, 12.02, 15.44], [1.03, 10.48, 15.63], [3.13, 7.42, 16.19], [1.02, 13.08, 16.58], [3.16, 9.99, 17.06], [1.03, 8.45, 17.33], [3.17, 12.57, 18.03], [1.03, 11.03, 18.27], [3.16, 7.94, 18.8], [1.04, 13.59, 19.21], [3.17, 10.51, 19.73], [1.04, 8.97, 19.94], [3.18, 13.06, 20.68], [1.05, 11.53, 20.95], [3.18, 8.46, 21.38], [1.05, 14.11, 21.82], [3.19, 11.05, 22.42], [1.04, 0.11, 12.85]]}, "notes_on_the_results": {"doubts": ["For Cl as an interstitial, or on a site beside an interstitial Ru atom, at the boundary: in this narrow cell it can travel through its periodic image, by a closed row of displaced atoms or by leaving a part of itself behind, which is no lone defect's route. Such forms, and the hops whose proposed paths do so, were set aside. ", "For Cl as an interstitial, or on a site beside an interstitial Ru atom, at the boundary: its highest hop along [4-510] moves 3 atoms at once, by 6.9 Å in all, in a cell only 8.3 Å wide, so its barrier may depend on that width."]}, "run_times": ["search for forms and paths on the learned potential PET-MAD, 47 runs (95 to 109 atoms): 2 to 1,180 s each on 8 vCPUs (AMD EPYC, Intel Xeon).", "search for forms and paths on the learned potential PET-MAD, 3 runs (107 to 109 atoms): 1,127 to 9,609 s each on 16 vCPUs (AMD EPYC, Intel Xeon).", "force constants on the learned potential PET-MAD, from which DFT's optimiser starts, 38 runs (107 to 109 atoms): 30 to 314 s each on 8 vCPUs (AMD EPYC, Intel Xeon).", "r²SCAN relaxations of forms, paths and saddles in the DFT code, 49 runs (107 to 109 atoms): 10 to 328 s each on one H100.", "r²SCAN single point, with a search for lower electronic states, in the DFT code, 18 runs (107 to 109 atoms): 35 to 48 s each on one H100.", "PBEsol stresses of the perfect crystal, for its lattice, in the DFT code (2 atoms): 13 s on 16 vCPUs (AMD EPYC).", "PBEsol single point, with a search for lower electronic states, in the DFT code, 14 runs (95 to 108 atoms): 264 to 1,317 s each on 8 vCPUs (AMD EPYC, AMD EPYC 9755, Intel Xeon).", "RPBE stresses of the perfect crystal, for its lattice, in the DFT code (2 atoms): 13 s on 16 vCPUs (AMD EPYC).", "RPBE single point, with a search for lower electronic states, in the DFT code, 14 runs (95 to 108 atoms): 291 to 926 s each on 8 vCPUs (AMD EPYC, AMD EPYC 9755, Intel Xeon).", "PBEsol single point, with a search for lower electronic states, in the DFT code, 3 runs (109 atoms): 19 to 22 s each on one H100.", "RPBE single point, with a search for lower electronic states, in the DFT code, 3 runs (109 atoms): 20 to 23 s each on one H100.", "r²SCAN single point, with a search for lower electronic states, in the DFT code (108 atoms): 37 s on one H200.", "r²SCAN relaxations of forms, paths and saddles in the DFT code, 9 runs (95 to 97 atoms): 210 to 1,091 s each on 8 vCPUs (AMD EPYC 9755, Intel Xeon 6975P-C).", "r²SCAN single point, with a search for lower electronic states, in the DFT code, 9 runs (95 to 97 atoms): 676 to 1,368 s each on 8 vCPUs (AMD EPYC, AMD EPYC 9755, Intel Xeon)."]}